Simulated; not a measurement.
{"formula": "K3Pr2ErTe6", "space_group": "C2/m", "property": "electric field gradients and quadrupole couplings", "method": {"name": "r²SCAN+rVV10", "program": "our DFT code", "known_error": "In our tests on 74 crystals, 83 quadrupole couplings of various elements lay typically 10% from the measured ones, and within 25% four times in five, though small ones can be far off."}, "notes": ["The gradients are for atoms at rest. Vzz is the tensor's principal value of largest size. A coupling is the size of eQVzz/h, for the isotope's tabulated quadrupole moment Q (Stone, IAEA, INDC(NDS)-0833, 2021). A site's number counts its element's sites in the structure's order.", "Spin–orbit coupling is left out, which can move the gradients at and beside Te. In our tests it moved some heavy elements' by next to nothing, and Bi's in Bi₂Se₃ by over half.", "Any hyperfine field from the 4f moments of Pr and Er is left out.", "The remaining notes are on the crystal's structure and ground state.", "Pr and Er are calculated as trivalent, with their 4f electrons held in the core, so those moments and levels are left out. Their PAW files are pslibrary's, regenerated with an added f projector that was set by agreement with VASP.", "The gap in r²SCAN+rVV10 is typically 20 to 30% too narrow, by our tests.", "With spin–orbit coupling a gap in r²SCAN+rVV10 is usually too narrow, so it needn't be nearer the real one than the gap without.", "The ground state's values with spin–orbit coupling are our DFT code's without it, plus the changes that VASP finds in r²SCAN, since our DFT code can't add it with our PAW files that hold 4f electrons in the core."], "caution": "The crystal's structure or ground state is in some doubt; see the notes after the results.", "structure": {"cell": {"a": 7.884, "b": 13.657, "c": 8.525, "beta": 107.99}, "sites": [["K", "2a", 0, 0, 0], ["K", "4g", 0, 0.3296, 0], ["Pr", "4h", 0, 0.1661, 0.5], ["Er", "2d", 0, 0.5, 0.5], ["Te", "4i", 0.2508, 0, 0.7172], ["Te", "8j", 0.2329, 0.3389, 0.7159]], "relaxed_in": "r²SCAN+rVV10", "starting_structure": "a calculated one from the Alexandria database"}, "values": {"sites": {"K1": {"Vzz_1e21_V_per_m2": -0.86, "asymmetry": 0.42, "Vzz_axis": "at 41° to its shortest bond (to Te)", "isotope": "39K", "quadrupole_coupling_size_MHz": 1.25, "highest_NQR_line_MHz": 0.642}, "K2": {"Vzz_1e21_V_per_m2": -0.77, "asymmetry": 0.09, "Vzz_axis": "at 38° to its shortest bond (to Te)", "isotope": "39K", "quadrupole_coupling_size_MHz": 1.13, "highest_NQR_line_MHz": 0.564}, "Pr": {"Vzz_1e21_V_per_m2": null}, "Er": {"Vzz_1e21_V_per_m2": null}, "Te1": {"Vzz_1e21_V_per_m2": 2.19, "asymmetry": 0.02}, "Te2": {"Vzz_1e21_V_per_m2": 2.07, "asymmetry": 0.05}}}, "ground_state": {"method": "r²SCAN+rVV10", "program": "our DFT code", "energy_above_hull_meV_per_atom": 5, "magnetic_order_without_4f_moments": "none"}, "notes_on_the_results": {"notes": ["In 10²¹ V/m², Vzz comes out as +0.91 (asymmetry 0.04) at Pr and −1.02 (asymmetry 0.17) at Er. That isn't given as a value, since the 4f electrons are frozen as a round shell, which leaves out their own gradient.", "The remaining notes are on the crystal's structure and ground state.", "The ground state's band edges weren't searched for again with spin–orbit coupling, so its gap with that may be too wide."]}, "run_times": {"this_property": ["Our DFT code, r²SCAN+rVV10 single point with electric field gradients (12 atoms, 100 k-points): 14 s on 16 vCPUs (Intel Xeon)."]}}